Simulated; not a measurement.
{"formula": "Cs3Pb2I5Cl2", "space_group": "I4/mmm", "property": "Bader charges", "method": {"name": "r²SCAN+rVV10, with Bader's analysis of the density", "program": "our DFT code", "known_error": "In our tests on over 100 crystals, our DFT code's and VASP's mean charges of an element differed by 0.01 e in the median, and by about 0.3 e at most, in perchlorates, where our DFT code's match a calculation with all the electrons."}, "notes": ["A Bader charge is not an oxidation state: in a salt it's usually smaller, and in an alloy it also counts how the atoms share the space.", "Our own script averages the atoms' charges, and gives any maximum of the density on a bond between two like atoms of a non-metal or metalloid to those atoms.", "The values leave out spin–orbit coupling.", "The remaining notes are on the crystal's structure and ground state.", "Without spin–orbit coupling, the gap in r²SCAN+rVV10 of a halide of Tl or Pb is typically about 10% too narrow.", "With spin–orbit coupling a gap in r²SCAN+rVV10 is usually too narrow, so it needn't be nearer the real one than the gap without."], "structure": {"cell": {"a": 6.279, "c": 29.472}, "sites": [["Cs", "2a", 0, 0, 0], ["Cs", "4e", 0, 0, 0.184], ["Pb", "4e", 0, 0, 0.3899], ["I", "2b", 0, 0, 0.5], ["I", "8g", 0, 0.5, 0.1015], ["Cl", "4e", 0, 0, 0.2966]], "relaxed_in": "r²SCAN+rVV10", "starting_structure": "a calculated one from the Alexandria database"}, "values": {"mean_charges_e": {"Cs": 0.87, "Pb": 1.06, "I": -0.64, "Cl": -0.77}, "mean_basin_volumes_Å3": {"Cs": 43.9, "Pb": 25.0, "I": 53.8, "Cl": 41.7}}, "ground_state": {"method": "r²SCAN+rVV10", "program": "our DFT code", "energy_above_hull_meV_per_atom": 82, "magnetic_order": "none"}, "notes_on_the_results": {"notes": ["The basins leave out 8% of the cell, where the density is under 0.001 electrons per bohr³."]}, "run_times": {"this_property": ["Our DFT code, r²SCAN+rVV10 single point with Bader charges (12 atoms, 72 k-points): 60 s on 4 vCPUs (Intel Xeon)."]}}